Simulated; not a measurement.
{"material": "amorphous Fe₆₉Ga₁₉P₁₂", "nominal_atomic_percent": {"Fe": 69.0, "Ga": 19.0, "P": 12.0}, "how_its_cells_were_made": "The learned potential PET-OMat-S 1.0 cooled 4 melts of about 100 atoms (starting temperature 1500 to 1600 K) at 17 to 18 K/ps, with its pressure corrected to DFT's, to 45% of their starting temperature, and then to 300 K in a few ps. VASP, in r²SCAN at one k-point, with collinear spin from a ferromagnetic start, then relaxed each glass's atoms and volume at 0 K. So fast a quench leaves more disorder than a real glass has, and the composition may really crystallise or unmix.", "cell": "Number 1 of 4. One cell's values scatter about the glass's.", "atoms_in_the_cell": {"Fe": 67, "Ga": 18, "P": 12}, "structure": {"method": "A learned potential's quench, relaxed in r²SCAN by VASP.", "cubic_cell_side_angstrom": 10.66, "positions_angstrom": {"Fe": [[4.36, 6.07, 9.41], [2.31, 8.29, 1.6], [10.36, 10.24, 1.31], [6.36, 6.1, 6.23], [5.38, 0.8, 9.56], [5.16, 3.36, 9.78], [6.96, 1.37, 5.0], [7.19, 2.66, 0.28], [1.04, 2.56, 5.06], [10.35, 6.61, 7.64], [1.71, 1.01, 0.89], [3.3, 6.37, 2.82], [3.85, 4.45, 1.05], [2.26, 4.92, 6.97], [9.36, 8.37, 3.25], [10.28, 5.27, 0.74], [4.37, 8.76, 8.93], [6.27, 5.32, 0.11], [9.43, 2.85, 9.41], [5.76, 2.25, 7.46], [6.9, 8.49, 2.85], [2.31, 4.49, 4.04], [8.46, 0.05, 2.97], [9.83, 5.73, 3.32], [3.17, 0.03, 2.74], [4.63, 8.57, 2.3], [1.39, 3.58, 0.59], [5.77, 6.07, 2.45], [2.87, 4.27, 9.29], [4.73, 4.57, 7.51], [3.02, 0.74, 5.02], [3.12, 8.78, 4.39], [1.05, 7.28, 3.84], [3.43, 2.26, 8.03], [4.12, 6.91, 7.01], [0.31, 3.54, 2.83], [10.54, 3.27, 7.13], [7.14, 4.41, 8.47], [4.64, 1.75, 1.4], [4.87, 2.35, 3.84], [8.54, 4.81, 5.91], [10.56, 7.7, 1.32], [2.83, 9.3, 7.01], [6.28, 7.07, 8.57], [8.13, 6.6, 1.58], [1.07, 9.91, 5.18], [8.5, 8.64, 7.49], [0.32, 0.97, 3.32], [1.13, 2.24, 9.12], [6.25, 10.45, 1.11], [5.29, 7.49, 4.42], [6.13, 7.82, 0.35], [2.05, 6.17, 0.24], [4.75, 4.96, 4.68], [9.45, 0.62, 8.19], [8.49, 6.94, 9.81], [7.04, 1.85, 2.53], [8.28, 2.55, 6.83], [6.99, 4.09, 4.02], [7.23, 0.11, 7.15], [1.52, 7.4, 6.23], [9.72, 9.14, 9.63], [8.37, 0.55, 10.59], [8.23, 4.23, 2.01], [2.16, 6.98, 8.52], [2.76, 0.13, 9.03], [1.65, 8.9, 10.0]], "Ga": [[0.28, 5.14, 5.48], [5.49, 10.54, 3.64], [3.82, 10.01, 0.45], [7.64, 6.53, 4.14], [4.63, 0.21, 7.08], [3.51, 3.08, 5.77], [9.83, 7.71, 5.51], [1.39, 1.01, 7.0], [5.79, 8.65, 6.66], [8.31, 8.95, 0.97], [7.0, 9.4, 9.31], [0.41, 9.15, 7.6], [9.59, 0.67, 5.61], [9.1, 2.8, 4.18], [0.53, 4.69, 9.04], [9.61, 2.07, 1.41], [7.68, 9.39, 5.06], [2.49, 2.37, 2.86]], "P": [[0.18, 7.06, 9.8], [7.44, 1.76, 8.85], [0.41, 0.24, 9.86], [0.97, 9.44, 2.97], [8.41, 4.67, 10.41], [1.26, 5.54, 2.24], [3.2, 2.24, 10.33], [3.13, 6.53, 5.01], [8.18, 6.3, 7.57], [5.86, 3.74, 1.97], [6.4, 3.77, 6.06], [4.14, 6.86, 0.81]]}}, "density": {"method": "The volume that VASP's r²SCAN gave after the learned potential's quench.", "known_error": "Against 31 measured amorphous metals it was 3% high on average, and its root-mean-square error in a change was 9%.", "g_per_cm3": 7.36}}